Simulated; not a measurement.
{"molecule": "RuO3F", "what": "How fluorotrioxoruthenium ionises, takes up an electron and breaks into ions, in the gas", "formula": "FO3Ru", "about": "Each species is calculated as one molecule in vacuum, in its lowest form found. Molecules are chosen to fill series, and some have never been made.", "series": ["The ions of MO3F, in the gas", "The ions of RuOₙF, in the gas", "The ions of RuO3Fₙ, in the gas", "Ions by the loss of O from MO3F, in the gas", "Ions by the loss of O from RuOₙF, in the gas", "Ions by the loss of O from RuO3Fₙ, in the gas", "Ions by the loss of F from MO3F, in the gas", "Ions by the loss of F from RuOₙF, in the gas"], "method": {"program": "PySCF 2.15.1, with density fitting. Our own code converges most of its orbitals, by direct minimisation, moves the atoms, and does some of its sums in a faster order.", "structures": "Relaxed in ωB97X-D3(BJ) and def2-TZVP (def2-SVP on C and H past 12 atoms), with core potentials beyond Kr, and with diffuse s and p functions for an anion. Differences of its forces gave the harmonic vibrations. Hirshfeld's charges and spins rest on spherical, spin-restricted Hartree–Fock atoms in their ground configurations, with fractional fillings.", "search": "A neutral's shapes, conformers and spins were searched with the learned potential OrbMol-v2, and then with DFT. Each ion was relaxed in its likely spins, first in def2-SVP, from the neutral's structure, from forms that the potential proposed and, with up to 8 atoms, from stretched and bent ones. It's the lowest form that any start reached, even if its bonds changed. Other isomers weren't searched for, and may lie lower.", "energies": "Differences of single points on those structures, with all electrons and scalar relativity (X2C), in x2c-TZVPPall with diffuse s, p and d functions (on H, x2c-TZVPall with a diffuse s). Each electronic state is the lowest found in ωB97X-D3(BJ), and the other methods start from it. Open shells are unrestricted, and so is a singlet where that was found to lower it. The main method is ωB97M-V, whose VV10 term is added after convergence, and B2GP-PLYP is a double hybrid. Each species has the spin that is lowest in ωB97M-V, unless all three other functionals put another lower. PBE0, and r²SCAN more so, tend to spread a hole or an extra electron too widely, which makes such ions too stable. An anion counts only if it holds its electron, in ωB97M-V and at its own structure, since the energy of one that doesn't depends on the basis.", "CCSD(T)": "On BHandHLYP's determinant of the same state, in x2c-QZVPPall with diffuse s to f functions (on H, x2c-TZVPPall with diffuse s and p). The empty orbitals are cut to the natural ones with fillings over about 10⁻⁴, and MP2 adds the rest. The valence is correlated, with the outer core of groups 1 to 12 and the filled d shell of groups 13 and 14. It isn't extrapolated to a complete basis.", "shared_terms": "Every method's value includes the same spin–orbit shift, from two-component X2C with Boettger's screening, in a split-valence basis, with 30% exact and 70% non-collinear Slater exchange, whose spin part is scaled where a transition metal's spin would otherwise change. In tests that scaling itself lowered a state by up to 0.14 eV (2% of an ionisation energy), and which states had it isn't recorded. The shift can also miss much of a degenerate level's lowering, which matters most in small radicals of heavy metals. Adiabatic values and thresholds are for 0 K, with the same unscaled zero-point energies. Vertical ones have none. An affinity is positive where the anion lies below the neutral.", "neutrals_whose_search_was_refined_in_PBE0-D3(BJ)_in_dft": ["RuO3"]}, "checks_against_measurements": ["On 24 measured vertical ionisation energies of transition metals' compounds (d⁰ and d¹⁰ halides and oxides, metallocenes and two carbonyls), ωB97M-V is off by a mean of 0.22 eV (2.3%), which passes the limit of 5% that was set beforehand, as do its trends. It had no case like this one, so this counts as unchecked.", "On 23 measured adiabatic ionisation energies of transition metals' compounds (small oxides, carbonyls, Cp compounds and three monofluorides), ωB97M-V is off by a mean of 0.22 eV (2.9%), which passes the limit of 5% that was set beforehand, as do its trends. It had no case like this one, so this counts as unchecked.", "On 36 measured adiabatic electron affinities of transition metals' compounds (mostly oxides and carbonyls, with only two halides), ωB97M-V is off by a mean of 0.20 eV (9.8%), which passes the limit of 12% that was set beforehand, as do its trends. It had no case like this one, so this counts as unchecked.", "On 14 measured vertical detachment energies (two thirds of them of metal halides' closed-shell anions), ωB97M-V is off by a mean of 0.13 eV (2.7%), but that is too few to judge. It gave no value for 1 more. Its mean signed error is -2.0%, and its largest is 0.22 eV. Its differences between related molecules are 17% off, and 5 of the 5 that are clearly not zero have the right sign. The other methods' mean errors are PBE0-D3(BJ) 11.1% on 14, r²SCAN-D4 15.0% on 14, B2GP-PLYP-D3(BJ) 5.4% on 14, CCSD(T) 1.2% on 14.", "On 16 measured thresholds of dissociative ionisation (of halomethanes, three hydrides and three carbonyls), ωB97M-V is off by a mean of 0.25 eV (2.1%), which passes the limit of 3% that was set beforehand, as do its trends. It had no case like this one, so this counts as unchecked.", "Vertical affinities and the other thresholds have no check of their own."], "check_of_the_search": "120 of these molecules, of up to 25 atoms, were drawn at random and calculated again from other starts, with twice the search. Of 63 main-group ones, 59 kept their ionisation energies and adiabatic affinity within 0.05 eV (about 0.5% of an ionisation energy), and in 1 a value changed by over 0.2 eV or only one search found the ion. Of 57 with a transition metal, 54 kept their ionisation energies and adiabatic affinity within 0.05 eV (about 0.5% of an ionisation energy), and in none a value changed by over 0.2 eV or only one search found the ion.", "check_in_a_second_code": "Psi4 1.11 repeated ωB97M-V's single points for 56 small molecules drawn at random, from its own first guess and with no search for the electronic state. Of 99 adiabatic ionisation energies and affinities, 88 agree within 0.02 eV (about 0.2% of an ionisation energy, or 1% of an affinity), and 9 differ by over 0.1 eV. In 8 of those Psi4's total energies are the higher, as they would be if it stopped in a higher state. The median difference is 0.3 meV. ", "doubts": ["Some of these results are doubtful; see the notes after them."], "ionisation": {"vertical_ionisation_energy": {"eV": {"ωB97M-V": 10.99, "PBE0-D3(BJ)": 10.82, "r²SCAN-D4": 10.3, "B2GP-PLYP-D3(BJ)": 9.21, "CCSD(T)": 10.12}, "agreement": "They agree on its sign, and span 1.78 eV (16% of ωB97M-V's).", "of_which_eV": {"spin–orbit": 0.0}}, "adiabatic_ionisation_energy": {"eV": {"ωB97M-V": 10.62, "PBE0-D3(BJ)": 10.46, "r²SCAN-D4": 10.09, "B2GP-PLYP-D3(BJ)": 9.08, "CCSD(T)": 10.01}, "agreement": "They agree on its sign, and span 1.54 eV (15% of ωB97M-V's).", "of_which_eV": {"zero-point": 0.04, "spin–orbit": 0.01}}, "the_ion's_relaxation_from_the_neutral's_structure_in_ωB97M-V_eV": -0.41, "the_orbital_that_is_emptied_in_ωB97M-V": {"percent_on": {"O 2p": 56, "Ru 4d": 38, "F 2p": 5}, "rms_radius_Å": 1.4, "without_that_electron_it_is_a": "singlet"}}, "attachment": {"vertical_electron_affinity": {"eV": {"ωB97M-V": 3.23, "PBE0-D3(BJ)": 3.06, "r²SCAN-D4": 2.66, "B2GP-PLYP-D3(BJ)": 2.89, "CCSD(T)": 2.74}, "agreement": "They agree on its sign, and span 0.57 eV (18% of ωB97M-V's).", "of_which_eV": {"spin–orbit": 0.0}}, "adiabatic_electron_affinity": {"eV": {"ωB97M-V": 3.7, "PBE0-D3(BJ)": 3.54, "r²SCAN-D4": 3.26, "B2GP-PLYP-D3(BJ)": 3.49, "CCSD(T)": 3.35}, "agreement": "They agree on its sign, and span 0.44 eV (12% of ωB97M-V's).", "of_which_eV": {"zero-point": 0.04, "spin–orbit": 0.0}}, "anion's_vertical_detachment_energy": {"eV": {"ωB97M-V": 4.02, "PBE0-D3(BJ)": 3.82, "r²SCAN-D4": 3.4, "B2GP-PLYP-D3(BJ)": 5.03, "CCSD(T)": 3.64}, "agreement": "They agree on its sign, and span 1.63 eV (41% of ωB97M-V's).", "of_which_eV": {"spin–orbit": -0.04}}, "the_ion's_relaxation_from_the_neutral's_structure_in_ωB97M-V_eV": -0.44, "the_extra_electron's_orbital_in_the_relaxed_anion_in_ωB97M-V": {"percent_on": {"O 2p": 55, "Ru 4d": 40}, "rms_radius_Å": 1.5, "without_that_electron_it_is_a": "doublet"}}, "breaking": {"a_threshold_is": "The least energy that an electron has to bring, for two parts at rest in their lowest forms. An ion can appear later than that, since no barrier or rate of breaking is calculated, and attachment happens only at the molecule's resonances, which aren't calculated either. A negative threshold means that the step gives out energy. To break a bond into neutrals or an ion pair, an electron usually has to excite the molecule first, which can take several eV more than the energy given. Only the breaks that are listed were calculated, and another, such as one within a ligand or the loss of H2 or HX, may need less.", "breaks": [{"parts": [{"species": "RuO2F", "name": "fluorodioxoruthenium", "spins": {"RuO2F": "doublet", "RuO2F⁺": "triplet", "RuO2F⁻": "singlet"}, "in_ωB97M-V_eV": {"adiabatic ionisation energy": 10.98, "adiabatic electron affinity": 3.21}}, {"species": "O", "name": "oxygen atom", "spins": {"O": "triplet", "O⁺": "quartet", "O⁻": "doublet"}, "in_ωB97M-V_eV": {"adiabatic ionisation energy": 13.79, "adiabatic electron affinity": 1.47}}], "thresholds": [{"bond dissociation energy at 0 K": "RuO3F → RuO2F + O", "eV": {"ωB97M-V": 2.86, "PBE0-D3(BJ)": 3.2, "r²SCAN-D4": 3.86, "B2GP-PLYP-D3(BJ)": 3.04, "CCSD(T)": 3.22}, "agreement": "They agree on its sign, and span 1.00 eV (35% of ωB97M-V's).", "of_which_eV": {"zero-point": -0.1, "spin–orbit": -0.02}}, {"dissociative ionisation": "e⁻ + RuO3F → RuO2F⁺ + O + 2 e⁻", "eV": {"ωB97M-V": 13.84, "PBE0-D3(BJ)": 14.0, "r²SCAN-D4": 14.44, "B2GP-PLYP-D3(BJ)": 15.05, "CCSD(T)": 14.25}, "agreement": "They agree on its sign, and span 1.21 eV (9% of ωB97M-V's).", "of_which_eV": {"zero-point": -0.11, "spin–orbit": -0.01}, "dissociation_energy_of_RuO3F⁺_into_these_in_ωB97M-V_eV": 3.22}, {"dissociative ionisation": "e⁻ + RuO3F → RuO2F + O⁺ + 2 e⁻", "eV": {"ωB97M-V": 16.65, "PBE0-D3(BJ)": 17.03, "r²SCAN-D4": 17.54, "B2GP-PLYP-D3(BJ)": 16.69, "CCSD(T)": 16.72}, "agreement": "They agree on its sign, and span 0.89 eV (5% of ωB97M-V's).", "of_which_eV": {"zero-point": -0.1, "spin–orbit": -0.02}, "dissociation_energy_of_RuO3F⁺_into_these_in_ωB97M-V_eV": 6.03}, {"dissociative attachment": "e⁻ + RuO3F → RuO2F⁻ + O", "eV": {"ωB97M-V": -0.35, "PBE0-D3(BJ)": 0.2, "r²SCAN-D4": 1.1, "B2GP-PLYP-D3(BJ)": 0.14, "CCSD(T)": 0.15}, "agreement": "They disagree on its sign, and span 1.45 eV (414% of ωB97M-V's).", "of_which_eV": {"zero-point": -0.13, "spin–orbit": 0.0}, "dissociation_energy_of_RuO3F⁻_into_these_in_ωB97M-V_eV": 3.36}, {"dissociative attachment": "e⁻ + RuO3F → RuO2F + O⁻", "eV": {"ωB97M-V": 1.39, "PBE0-D3(BJ)": 1.83, "r²SCAN-D4": 2.37, "B2GP-PLYP-D3(BJ)": 1.67, "CCSD(T)": 1.82}, "agreement": "They agree on its sign, and span 0.98 eV (71% of ωB97M-V's).", "of_which_eV": {"zero-point": -0.1, "spin–orbit": -0.02}, "dissociation_energy_of_RuO3F⁻_into_these_in_ωB97M-V_eV": 5.1}, {"ion pair": "e⁻ + RuO3F → RuO2F⁺ + O⁻ + e⁻", "eV": {"ωB97M-V": 12.37, "PBE0-D3(BJ)": 12.63, "r²SCAN-D4": 12.95, "B2GP-PLYP-D3(BJ)": 13.67, "CCSD(T)": 12.86}, "agreement": "They agree on its sign, and span 1.30 eV (11% of ωB97M-V's).", "of_which_eV": {"zero-point": -0.11, "spin–orbit": -0.01}}]}, {"parts": [{"species": "RuO3", "name": "ruthenium trioxide", "spins": {"RuO3": "singlet", "RuO3⁺": "doublet", "RuO3⁻": "doublet"}, "in_ωB97M-V_eV": {"adiabatic ionisation energy": 11.12, "adiabatic electron affinity": 3.18}}, {"species": "F", "name": "fluorine atom", "spins": {"F": "doublet", "F⁺": "triplet", "F⁻": "singlet"}, "in_ωB97M-V_eV": {"adiabatic ionisation energy": 17.43, "adiabatic electron affinity": 3.34}}], "thresholds": [{"bond dissociation energy at 0 K": "RuO3F → RuO3 + F", "eV": {"ωB97M-V": 2.85, "PBE0-D3(BJ)": 3.09, "r²SCAN-D4": 3.52, "B2GP-PLYP-D3(BJ)": 2.4, "CCSD(T)": 2.77}, "agreement": "They agree on its sign, and span 1.12 eV (39% of ωB97M-V's).", "of_which_eV": {"zero-point": -0.07, "spin–orbit": -0.01}}, {"dissociative ionisation": "e⁻ + RuO3F → RuO3⁺ + F + 2 e⁻", "eV": {"ωB97M-V": 13.97, "PBE0-D3(BJ)": 13.95, "r²SCAN-D4": 14.07, "B2GP-PLYP-D3(BJ)": 15.32, "CCSD(T)": 13.73}, "agreement": "They agree on its sign, and span 1.59 eV (11% of ωB97M-V's).", "of_which_eV": {"zero-point": -0.06, "spin–orbit": -0.01}, "dissociation_energy_of_RuO3F⁺_into_these_in_ωB97M-V_eV": 3.34}, {"dissociative ionisation": "e⁻ + RuO3F → RuO3 + F⁺ + 2 e⁻", "eV": {"ωB97M-V": 20.28, "PBE0-D3(BJ)": 20.52, "r²SCAN-D4": 21.04, "B2GP-PLYP-D3(BJ)": 19.77, "CCSD(T)": 20.09}, "agreement": "They agree on its sign, and span 1.27 eV (6% of ωB97M-V's).", "of_which_eV": {"zero-point": -0.07, "spin–orbit": -0.01}, "dissociation_energy_of_RuO3F⁺_into_these_in_ωB97M-V_eV": 9.66}, {"dissociative attachment": "e⁻ + RuO3F → RuO3⁻ + F", "eV": {"ωB97M-V": -0.33, "PBE0-D3(BJ)": -0.05, "r²SCAN-D4": 0.52, "B2GP-PLYP-D3(BJ)": -0.04, "CCSD(T)": -0.03}, "agreement": "They disagree on its sign, and span 0.85 eV (258% of ωB97M-V's).", "of_which_eV": {"zero-point": -0.11, "spin–orbit": -0.01}, "dissociation_energy_of_RuO3F⁻_into_these_in_ωB97M-V_eV": 3.38}, {"dissociative attachment": "e⁻ + RuO3F → RuO3 + F⁻", "eV": {"ωB97M-V": -0.48, "PBE0-D3(BJ)": -0.13, "r²SCAN-D4": 0.23, "B2GP-PLYP-D3(BJ)": -0.95, "CCSD(T)": -0.57}, "agreement": "They disagree on its sign, and span 1.18 eV (246% of ωB97M-V's).", "of_which_eV": {"zero-point": -0.07, "spin–orbit": -0.01}, "dissociation_energy_of_RuO3F⁻_into_these_in_ωB97M-V_eV": 3.22}, {"ion pair": "e⁻ + RuO3F → RuO3⁺ + F⁻ + e⁻", "eV": {"ωB97M-V": 10.63, "PBE0-D3(BJ)": 10.73, "r²SCAN-D4": 10.79, "B2GP-PLYP-D3(BJ)": 11.97, "CCSD(T)": 10.38}, "agreement": "They agree on its sign, and span 1.59 eV (15% of ωB97M-V's).", "of_which_eV": {"zero-point": -0.06, "spin–orbit": 0.0}}]}], "notes": ["In ωB97M-V the lowest dissociative ionisation here is e⁻ + RuO3F → RuO2F⁺ + O + 2 e⁻, at 13.84 eV. Another is lower in PBE0-D3(BJ), r²SCAN-D4 and CCSD(T).", "In ωB97M-V the lowest dissociative attachment here is e⁻ + RuO3F → RuO3 + F⁻, at -0.48 eV. It's the lowest in the other methods too."]}, "structures": [{"species": "RuO3F", "spin": "doublet", "⟨S²⟩_in_ωB97M-V": 0.77, "starts_relaxed": {"by the learned potential": 16, "by DFT": 5}, "in_ωB97X-D3(BJ)": {"parts": [{"part": "Ru", "count": 1, "Hirshfeld_charge_e": 1.0, "Hirshfeld_spin": 0.43}, {"part": "O", "count": 1, "distances_Å": {"Ru–O": 1.691}, "Hirshfeld_charge_e": -0.25, "Hirshfeld_spin": 0.53}, {"part": "O", "count": 2, "distances_Å": {"Ru–O": 1.65}, "Hirshfeld_charge_e": -0.26, "Hirshfeld_spin": 0.01}, {"part": "F", "count": 1, "distances_Å": {"Ru–F": 1.839}, "Hirshfeld_charge_e": -0.24, "Hirshfeld_spin": 0.02}], "angles_degrees": {"F–Ru–O": [99, 109], "O–Ru–O": [108, 120]}, "zero_point_energy_eV": 0.314, "harmonic_wavenumbers_cm⁻¹": "195 218 281 332 341 686 929 1035 1056", "atoms_Å": "Ru 0.000 0.000 0.000; O 0.508 -1.294 -0.963; O 0.827 1.351 -0.462; O 0.007 -0.488 1.576; F -1.736 0.117 -0.595"}}, {"species": "RuO3F⁺", "spin": "singlet", "spins_relaxed": ["singlet", "triplet"], "starts_relaxed": {"by the learned potential": 26, "by DFT": 10}, "in_ωB97X-D3(BJ)": {"parts": [{"part": "Ru", "count": 1, "Hirshfeld_charge_e": 1.28}, {"part": "O", "count": 3, "distances_Å": {"Ru–O": 1.624}, "Hirshfeld_charge_e": -0.06}, {"part": "F", "count": 1, "distances_Å": {"Ru–F": 1.775}, "Hirshfeld_charge_e": -0.09}], "angles_degrees": {"F–Ru–O": [109], "O–Ru–O": [110]}, "zero_point_energy_eV": 0.356, "harmonic_wavenumbers_cm⁻¹": "262 263 339 386 386 783 1106 1106 1118", "atoms_Å": "Ru 0.000 0.000 0.000; O 0.867 -0.990 -0.952; O 0.599 1.507 -0.089; O 0.063 -0.524 1.536; F -1.689 0.009 -0.547"}}, {"species": "RuO3F⁻", "spin": "triplet", "⟨S²⟩_in_ωB97M-V": 2.02, "spins_relaxed": ["singlet", "triplet"], "electronic_energies_of_other_low_spins_over_this_one_eV": {"singlet": {"ωB97M-V": 0.24, "PBE0-D3(BJ)": 0.25, "r²SCAN-D4": 0.26, "B2GP-PLYP-D3(BJ)": 0.44, "note": "This is a mixture of spins (⟨S²⟩ is 1.02 in ωB97M-V), so the pure singlet's gap may differ much. It's probably about twice as large."}}, "starts_relaxed": {"by the learned potential": 44, "by DFT": 19}, "in_ωB97X-D3(BJ)": {"parts": [{"part": "Ru", "count": 1, "Hirshfeld_charge_e": 0.74, "Hirshfeld_spin": 0.98}, {"part": "O", "count": 3, "distances_Å": {"Ru–O": 1.712}, "Hirshfeld_charge_e": -0.46, "Hirshfeld_spin": 0.33}, {"part": "F", "count": 1, "distances_Å": {"Ru–F": 1.901}, "Hirshfeld_charge_e": -0.35, "Hirshfeld_spin": 0.03}], "angles_degrees": {"F–Ru–O": [103], "O–Ru–O": [115]}, "zero_point_energy_eV": 0.275, "harmonic_wavenumbers_cm⁻¹": "119 123 236 310 312 598 888 889 954", "atoms_Å": "Ru 0.000 0.000 0.000; O 0.436 -1.347 -0.963; O 0.797 1.464 -0.392; O -0.150 -0.321 1.676; F -1.795 0.344 -0.525"}}], "notes_on_the_results": {"doubts": ["ωB97M-V is 0.88 eV from CCSD(T) for the vertical ionisation energy (and over 0.35 eV for the adiabatic electron affinity, the anion's vertical detachment energy, the vertical electron affinity, the adiabatic ionisation energy and 5 thresholds), so the main value is unsure.", "CCSD(T) is unsure, since its triples move it by 0.94 eV for the vertical ionisation energy (and over 0.6 eV for the adiabatic ionisation energy and 5 thresholds).", "The double hybrid lies 1.25 eV outside the other functionals' range for e⁻ + RuO3F → RuO3⁺ + F + 2 e⁻ (and over 0.6 eV for the adiabatic ionisation energy, the anion's vertical detachment energy, the vertical ionisation energy and 3 more thresholds). Either side may be wrong, as where one determinant describes a species badly.", "The singlet of RuO2F⁺ lies too close to its triplet to be sure of its spin.", "In the reference determinant of CCSD(T), RuO2F⁺ is a mixture of spins (⟨S²⟩ is 2.31, against 2.00 for a pure triplet), which makes CCSD(T) and B2GP-PLYP-D3(BJ) less sure.", "In the reference determinant of CCSD(T), RuO3⁺ is a mixture of spins (⟨S²⟩ is 0.99, against 0.75 for a pure doublet), which makes CCSD(T) and B2GP-PLYP-D3(BJ) less sure.", "In the reference determinant of B2GP-PLYP-D3(BJ), RuO3⁻ is a mixture of spins (⟨S²⟩ is 0.97, against 0.75 for a pure doublet), which makes B2GP-PLYP-D3(BJ) less sure.", "In the reference determinant of CCSD(T), RuO3F at the anion's structure is a mixture of spins (⟨S²⟩ is 1.29, against 0.75 for a pure doublet), which makes CCSD(T) and B2GP-PLYP-D3(BJ) less sure."]}, "run_times": ["search over shapes, conformers and spins, with the learned potential OrbMol-v2, 2 runs (4 to 5 atoms): 13 to 21 s each on 4 vCPUs (AMD EPYC).", "ωB97X-D3(BJ) relaxations of a neutral species, with its vibrations, and its single points in four functionals and with spin–orbit coupling, and its ions at that structure, its Hartree–Fock orbitals and its dipole in small fields, in PySCF, 5 runs (1 to 5 atoms): 14 to 865 s each on 4 vCPUs (AMD EPYC).", "CCSD(T) in a quadruple-zeta basis, in PySCF, 18 runs (4 to 5 atoms): 66 to 1,670 s each on 16 vCPUs (AMD EPYC, Intel Xeon).", "search over the ions' shapes, conformers and spins, with the learned potential OrbMol-v2, 3 runs (4 to 5 atoms): 22 to 42 s each on 4 vCPUs (AMD EPYC).", "ωB97X-D3(BJ) relaxations of a cation, with its vibrations, and its single points in four functionals and with spin–orbit coupling, in PySCF, 5 runs (1 to 5 atoms): 7 to 955 s each on 4 vCPUs (AMD EPYC).", "ωB97X-D3(BJ) relaxations of an anion, with its vibrations, and its single points in four functionals and with spin–orbit coupling, in PySCF, 5 runs (1 to 5 atoms): 10 to 1,189 s each on 4 vCPUs (AMD EPYC, Intel Xeon).", "CCSD(T) in a quadruple-zeta basis, in PySCF, 6 runs (1 atoms): 5 to 10 s each on 4 vCPUs (AMD EPYC)."]}